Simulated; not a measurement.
{"formula": "Ti3RuTe6", "space_group": "R-3", "property": "electric field gradients and quadrupole couplings", "method": {"name": "r²SCAN", "program": "dft", "known_error": "In our tests on 74 crystals, none a known magnet or with a U, 83 quadrupole couplings lay typically 10% from the measured ones, but small ones can be far off, and in four salts with nearly degenerate d orbitals Fe's Mössbauer splittings were mostly 1.6 to 3 times too large."}, "notes": ["The gradients are for atoms at rest. Vzz is the tensor's principal value of largest size. A coupling is the size of eQVzz/h, for the isotope's tabulated quadrupole moment Q (Stone, IAEA, INDC(NDS)-0833, 2021). A site's number counts its element's sites in the structure's order.", "Spin–orbit coupling is left out, which can move the gradients at and beside Te. In our tests it moved some heavy elements' by next to nothing, and Bi's in Bi₂Se₃ by over half.", "The gradients are those of the magnetic state, whose order, uneven filling of the orbitals or slight distortion can give a site a gradient or an asymmetry that the structure's symmetry forbids. Where it makes a site's atoms differ, the largest is given. An NQR line leaves out the hyperfine field of that order, which would split it.", "The remaining notes are on the crystal's structure and ground state.", "r²SCAN can give a metal moments that are too large, or that the real one lacks, and can choose the wrong order."], "caution": "Some of these results are doubtful; see the notes after them.", "values": {"sites": {"Ti1": {"Vzz_1e21_V_per_m2": -1.26, "asymmetry": 0.0, "Vzz_axis": "along c", "isotope": "49Ti", "quadrupole_coupling_size_MHz": 7.52, "highest_NQR_line_MHz": 1.61}, "Ti2": {"Vzz_1e21_V_per_m2": -2.86, "asymmetry": 0.0, "Vzz_axis": "along c (towards a neighbouring Ru)", "isotope": "49Ti", "quadrupole_coupling_size_MHz": 17.1, "highest_NQR_line_MHz": 3.66}, "Ru": {"Vzz_1e21_V_per_m2": 0.7, "asymmetry": 0.0, "isotope": "101Ru", "quadrupole_coupling_size_MHz": 7.82, "highest_NQR_line_MHz": 2.35}, "Te": {"Vzz_1e21_V_per_m2": 13.7, "asymmetry": 0.19}}}, "structure": {"cell": {"a": 6.7, "c": 18.87}, "sites": [["Ti", "3a", 0, 0, 0], ["Ti", "6c", 0, 0, 0.3349], ["Ru", "3b", 0, 0, 0.5], ["Te", "18f", 0.0002, 0.3372, 0.4216]], "relaxed_in": "r²SCAN", "starting_structure": "a calculated one from the Open Quantum Materials Database"}, "ground_state": {"method": "r²SCAN", "program": "dft", "energy_above_hull_meV_per_atom": 65, "magnetic_order": "ferromagnetic"}, "notes_on_the_results": {"notes": ["At Ru and Te, a coarser mesh of k-points may change the gradient by up to a quarter, or by 0.04 × 10²¹ V/m² where it is small."]}, "run_times": {"this_property": ["r²SCAN single point with electric field gradients, 2 runs (10 atoms, spin-polarised): 64 s (800 k-points) and 97 s (12×12×12 k-mesh) on 16 vCPUs (AMD EPYC)."]}}